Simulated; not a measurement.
{"formula": "KIrAsO6", "space_group": "P312", "property": "magnetocrystalline anisotropy and orbital moments", "method": {"name": "r²SCAN with spin–orbit coupling, in the projected form, by second variation", "program": "dft", "known_error": "Our tests hardly cover such a crystal, and so don't give its error. r²SCAN has no unique form for spins that can tilt. On 60 random magnets with small cells, in the DFT code but with older PAW data and coarser k-meshes, the spin–orbit part in its multicollinear form, which we trust less, differed from the projected form's by a median of 21%, and had the other sign for 6. In the projected form, second variation came within 10% of self-consistent runs for 56 of the 58 of those that had both."}, "notes": ["These values belong to the calculated collinear order, which may well not be the real one, and another order would have others.", "With so heavy an element, second variation can be a third off a self-consistent result.", "With 4d and 5d ions we have set three insulators against measurements, whose sizes are uncertain by a factor of two or three. For SrRu₂O₆ and NaOsO₃ r²SCAN gave the measured easy axis, but a smaller size, by up to about five times, or fifteen with canting left out. For (NH₄)₂ReF₆, with rubidium standing in for its ammonium, it gave about twice the size that a powder's susceptibility suggests, and the other sign.", "The anisotropy is for 0 K, and includes the dipolar energy. We haven't tested the orbital moments against measurements.", "The remaining notes are on the crystal's structure and ground state.", "The magnetic orders were compared without spin–orbit coupling, which is strong on Ir, and can change which is lowest.", "r²SCAN can choose the wrong magnetic order, or give one to a crystal that really has none."], "caution": "The crystal's structure or ground state is in some doubt; see the notes after the results.", "values": {"anisotropy_constant_MJ_per_m3": 21.6, "anisotropy_energy_meV_per_magnetic_atom": 18, "easy_axis": "[0.11 0 1]", "direction_is_clear_of_the_known_error": null, "orbital_moments_μB": {"spins along [0.11 0 1]": {"Ir": -0.048, "O": 0.016}, "spins along [1 0 −0.07]": {"Ir": 0.01, "O": 0.009}}}, "structure": {"cell": {"a": 5.017, "c": 6.02}, "sites": [["K", "1a", 0, 0, 0], ["Ir", "1d", "1/3", "2/3", 0.5], ["As", "1f", "2/3", "1/3", 0.5], ["O", "6l", 0.3817, 0.0122, 0.3277]], "relaxed_in": "r²SCAN", "starting_structure": "a calculated one from the Alexandria database"}, "ground_state": {"method": "r²SCAN", "program": "dft", "energy_above_hull_meV_per_atom": 54, "magnetic_order": "antiferromagnetic", "kind_of_order_is_decided_in_this_method": false}, "notes_on_the_results": {"notes": ["In the calculated order, spins are opposed in 2/3 of the Ir–Ir pairs at 5.02 Å and in none at 6.02 Å. The real crystal's pattern can be another.", "These values may be far off, even in sign, since it is an insulator whose Ir has a d orbital of the minority spin that is 54% full.", "Spin–orbit coupling is added to the collinear state by second variation. In r²SCAN the spin moments within atomic spheres are Ir ±1.03, O ±0.17 μB. Without spin–orbit coupling, and on a rough k-mesh, the gap is about 0.4 eV.", "The easiest direction comes out as [0.11 0 1]. Spins along [1 0 −0.07] cost 17.73 meV per magnetic atom more, and along [120], the hardest, 17.97. The barrier between the first two is K = 21.64 MJ/m³, to within about 0.06 from the k-points and their smearing. The order has less symmetry than the crystal, and this is for the domain whose spins are reversed by the shortest step along [110] and kept by that along a.", "In meV per magnetic atom, the energy along [1 0 −0.07] less that along [0.11 0 1] is made of +17.73 from spin–orbit coupling in second variation and +0.00 from the dipolar fields between the atoms (without a sample's shape). Half the change in each element's spin–orbit energy is K −0.02, Ir +18.83, As +0.11, O +0.35. That splits what two elements cause together equally between them, and would add up to the first part if second order were exact.", "Orbital moments are means over a site's atoms, projected on orthogonalised (Löwdin) atomic orbitals, in second variation, and positive where parallel to the atom's spin.", "The dipolar part is summed over the spin density of the run without spin–orbit coupling. It leaves out each atom's field on itself, taking an atom to be all the points that lie nearest to it.", "In its projected form, r²SCAN sees the spin density only along the direction that is being tested, so a tilt of the spins away from that direction has no exchange field.", "The finest k-mesh has 576 points, with a smearing of 0.05 eV. The directions are compared by their free energies at that smearing. The PAW data and the cutoff, of 627 eV, are the defaults of the DFT code.", "The remaining notes are on the crystal's structure and ground state.", "The magnetic order is undecided, since the states that were compared may fill their orbitals differently.", "Without a U, the gap in r²SCAN of a compound with moments on an open d shell can be several times too narrow."]}, "run_times": {"this_property": ["r²SCAN single point (18 atoms, 72 k-points, spin-polarised): 39 s on 4 vCPUs (Intel Xeon).", "NumPy and SciPy, dipolar sum over the spin density: 11 s on 4 vCPUs (Intel Xeon).", "r²SCAN single point with force-theorem magnetic anisotropy, continued from the converged state (18 atoms, 72 k-points, 576-point k-mesh for the non-self-consistent bands, spin-polarised): 8.9 min on 4 vCPUs (Intel Xeon).", "Together these used 39 vCPU-minutes."]}}